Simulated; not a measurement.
{"formula": "Zr3NiPtAuAl3", "space_group": "P-6", "property": "optical response and colour of a metal", "method": {"name": "r²SCAN", "program": "dft", "known_error": "In our tests on 21 metals, its reflectance near 633 nm missed the measured one by 4 percentage points in the median, but by 19 to 28 in copper, TiN and AuAl₂, and in an earlier test by 38 in VN."}, "notes": ["The spectrum is that of independent particles, without local fields or spin–orbit coupling. The free electrons' damping isn't calculated, but taken as 0.1 eV. The transitions between bands are smeared by 0.1 eV, and their lifetimes, which would smooth peaks and dips, are left out.", "A reflectance is a flat surface's at normal incidence, and the colour is that of its mirror reflection in daylight. They and ε are means over polarisations. The film is free-standing and has that mean ε, and the sunlight is AM1.5G. The sphere is far smaller than the wavelength, and a value for a range is a mean over photon energy.", "The lowest plasmon is taken as the first energy at which ε₁ rises through zero with an ε₂ under 2, or under 5 if that zero is sharp. The strongest peak of energy loss can lie far higher. Over 8 eV ε₁ often grazes zero, so the plasmon can be many eV wide, and another zero could have counted. Its energy hasn't been tested against measurement."], "values": {"unscreened_plasma_energy_of_free_electrons_eV": 2.63, "least_unscreened_plasma_energy_over_polarisations_eV": 1.67, "polarisation_of_plasmon_and_onset": "along c", "lowest_plasmon_eV": 16.17, "interband_onset_eV": null, "reflectance_percent": {"450 nm": 51, "550 nm": 54, "633 nm": 55, "650 nm": 55}, "permittivity_at_633_nm": {"ε1": 1.6, "ε2": 24}, "interband_ε2": {"0.5 eV": 51, "0.75 eV": 42, "1 eV": 43, "1.25 eV": 39, "1.5 eV": 30, "2 eV": 24, "3 eV": 13, "5 eV": 8.8}, "colour_CIELAB": {"L*": 79, "a*": 0, "b*": 3, "C*": 3}, "sunlight_absorbed_by_an_opaque_piece_percent": 42, "daylight_through_a_10_nm_film_percent": 21, "width_of_hyperbolic_range_eV": 0.0, "absorption_of_a_small_sphere_in_water_um2_per_um3": {"400 to 700 nm": 15, "700 to 1350 nm": 4.4}, "mean_interband_ε2_from_800_to_2500_nm": 41}, "structure": {"cell": {"a": 6.766, "c": 3.948}, "sites": [["Zr", "3j", 0.0081, 0.4065, 0], ["Ni", "1a", 0, 0, 0], ["Pt", "1d", "1/3", "2/3", 0.5], ["Au", "1f", "2/3", "1/3", 0.5], ["Al", "3k", 0.2361, 0.2383, 0.5]], "relaxed_in": "r²SCAN", "starting_structure": "a calculated one from the Open Quantum Materials Database"}, "ground_state": {"method": "r²SCAN", "program": "dft", "energy_above_hull_meV_per_atom": 6, "magnetic_order": "none"}, "notes_on_the_results": {"notes": ["The free electrons' plasma energy is 2.63 eV (1.7 across c and 3.9 along c). The plasmon is given for light polarised along c, where the crystal conducts best. That polarisation's ε₁ first rises through zero at 0.80 eV, but with an ε₂ of 36 that is too damped to count as a plasmon. The lowest zero that is sharp, or has little loss, is the plasmon at 16.17 eV.", "Up to 8 eV, the mean ε₂ of the transitions between bands has a local peak of 13 at 4.5 eV. For light polarised along c, the ε₂ of the transitions between bands is already over 1 at 0.3 eV, the lowest energy that is looked at, so no onset is given. A clear window, in which it stays under 1 just above the plasmon, is looked for only where the plasmon lies under 5 eV.", "At 633 nm, depending on the polarisation, it reflects 56% across c and 54% along c, a contrast of 3 points by the unrounded values.", "Between 0.5 and 5 eV, a small sphere of it in water absorbs with its most prominent peak at 3.92 eV, where its cross-section for each volume is 45 μm² per μm³ and ε is −0.76 + 7.5i for the polarisation that absorbs most. The sphere's plasmon needs ε₁ near −3.5 and a small ε₂.", "From 2.98 eV to 3.97 eV, ε₁ is negative for one polarisation and positive for another, and that is the widest of several such stretches. But to count as hyperbolic it has to be larger in size than ε₂ in both, and no such range is 0.05 eV wide. Within that stretch it comes nearest at 3.21 eV, where ε is −1.6 + 13i across c and 1.6 + 13i along c."]}, "run_times": {"this_property": ["r²SCAN single point with independent-particle optics (9 atoms, 539 k-points, 123 bands, k·p interpolation between the k-points): 1.8 min on 4 vCPUs (AMD EPYC)."]}}